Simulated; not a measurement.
{"formula": "Hf6PtTe2", "space_group": "P-62m", "property": "relaxed structure and formation energy", "method": {"name": "r²SCAN", "program": "dft", "known_error": "On compounds other than oxides and halides in our tests, it missed measured formation enthalpies by 0.06 eV per atom and volumes by 1.6% on average. Its competing phases and elements may have used any of our builds. Put on one zero, their energies agreed within 0.13 meV per atom in nine of ten, but about one magnetic run in fifty ended in another state."}, "notes": ["A learned potential took the relaxation's first steps, and DFT finished it. No distortion of lower symmetry was looked for, except any that an order of spins or orbitals brings, so the crystal may be unstable against one.", "The values with spin–orbit coupling rest on a further run, with no atom moved. All the others leave it out.", "The hull is built from a list of measured and predicted phases of these elements, in the same method. Most of those were relaxed by a learned potential and then loosely by DFT, which in a few left the potential's cell as it was.", "In our tests the cohesive energies of 22 transition metals missed by 0.4 eV per atom on average, and a compound carries its elements' errors in proportion.", "The states at the Fermi level are averaged over about 0.1 eV.", "A label such as Hf1 counts that element's sites, in the structure's order.", "The formation energy is relative to hcp Hf, fcc Pt and trigonal Te.", "Our list of phases has no other structure of this formula, so none was compared."], "values": {"formation_energy_eV_per_atom": -0.625, "energy_above_hull_meV_per_atom": 45, "cohesive_energy_eV_per_atom": 6.0, "band_gap_eV": 0.0, "states_at_fermi_level_per_eV_per_atom": 0.45, "unenhanced_sommerfeld_coefficient_mJ_per_K2_per_mol_of_atoms": 1.05, "density_g_per_cm3": 13.3, "volume_Å3_per_atom": 21.1, "magnetic_order": "none", "formation_energy_with_spin_orbit_eV_per_atom": -0.625, "band_gap_with_spin_orbit_eV": 0.0, "states_at_fermi_level_with_spin_orbit_per_eV_per_atom": 0.47, "dimensions_of_bonding": 3, "is_polar": false, "nearest_neighbours_Å": {"Hf–Pt": 2.67, "Hf–Te": 2.94}, "neighbours": {"Hf1": "4 Te at 2.98 Å, 1 Pt at 3.13 Å and 8 Hf (2 at 3.23, 4 at 3.30 and 2 at 3.71 Å)", "Hf2": "2 Pt at 2.67 Å (88° apart), 2 Te at 2.94 Å and 10 Hf at 3.23 to 3.71 Å", "Pt": "9 Hf (6 at 2.67 and 3 at 3.13 Å)", "Te": "9 Hf (3 at 2.94 and 6 at 2.98 Å)"}, "shortest_distances_of_other_pairs_Å": {"Pt–Pt": 3.71}, "lowest_mixture_of_other_formulas": [{"formula": "Hf3Te2", "space_group": "I4/mmm", "share_of_atoms": 0.556, "formation_energy_eV_per_atom": -0.698, "structure_is_from": "the Materials Project"}, {"formula": "Hf2Pt", "space_group": "Fd-3m", "share_of_atoms": 0.333, "formation_energy_eV_per_atom": -0.846, "structure_is_by_analogy": true}, {"formula": "Hf", "share_of_atoms": 0.111}], "energy_above_that_mixture_meV_per_atom": 45}, "structure": {"cell": {"a": 7.687, "c": 3.711}, "sites": [["Hf", "3f", 0.407, 0, 0], ["Hf", "3g", 0.7508, 0, 0.5], ["Pt", "1a", 0, 0, 0], ["Te", "2d", "1/3", "2/3", 0.5]], "relaxed_in": "r²SCAN", "before_relaxation": {"source": "a calculated one from the Alexandria database", "space_group": "P-62m", "cell": {"a": 7.722, "c": 3.712}, "sites": [["Hf", "3f", 0.4057, 0, 0], ["Hf", "3g", 0.7502, 0, 0.5], ["Pt", "1a", 0, 0, 0], ["Te", "2d", "1/3", "2/3", 0.5]]}}, "notes_on_the_results": {"notes": ["Through its 4 Te, Hf1 shares edges with 8 Hf, and corners with 16 Hf (Hf–Te–Hf 68 to 141°). Through its 2 Te, Hf2 shares edges with 2 Hf, and corners with 12 Hf (Hf–Te–Hf 68 to 141°). That count leaves out Pt.", "The relaxed crystal is itself among the listed phases, one built by analogy with a form of Zr₆PtTe₂.", "No lower state came from starting with parallel spins."]}, "run_times": {"relaxation_and_ground_state": ["The learned potential PET-MAD, first guess at the structure, which DFT may not use (9 atoms): 17 s on 4 vCPUs (Intel Xeon).", "r²SCAN single point, 5 runs (9 atoms): from 28 s (54 k-points, spin-polarised) to 68 s (637 k-points) on 4 vCPUs (Intel Xeon), summing to 4.0 min.", "r²SCAN relaxation (9 atoms, 250 k-points, 5 steps): 85 s on 4 vCPUs (Intel Xeon).", "r²SCAN single point with band energies (9 atoms, 275 k-points, bands at 132 k-points): 30 s on 16 vCPUs (Intel Xeon).", "r²SCAN single point with density of states (9 atoms, 128 k-points, 1,024-point k-mesh for the density of states): 54 s on 4 vCPUs (Intel Xeon).", "r²SCAN+SOC single point with density of states (9 atoms, 128 k-points, 1,024-point k-mesh for the density of states): 19 s on 16 vCPUs (AMD EPYC).", "Together these used 39 vCPU-minutes."]}}